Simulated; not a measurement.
{"formula": "Zr2Cu2Sn", "space_group": "Cmmm", "property": "optical response and colour of a metal", "method": {"name": "r²SCAN", "program": "dft", "known_error": "In our tests on 21 metals, its reflectance near 633 nm missed the measured one by 4 percentage points in the median, but by 19 to 28 in copper, TiN and AuAl₂, and in an earlier test by 38 in VN."}, "notes": ["The spectrum is that of independent particles, without local fields or spin–orbit coupling. The free electrons' damping isn't calculated, but taken as 0.1 eV. The transitions between bands are smeared by 0.1 eV, and their lifetimes, which would smooth peaks and dips, are left out.", "A reflectance is a flat surface's at normal incidence, and the colour is that of its mirror reflection in daylight. They and ε are means over polarisations. The film is free-standing and has that mean ε, and the sunlight is AM1.5G. The sphere is far smaller than the wavelength, and a value for a range is a mean over photon energy.", "r²SCAN puts the filled d bands of Cu too high, so any transitions from them begin too low, in a true metal by some tenths of an eV.", "The lowest plasmon is taken as the first energy at which ε₁ rises through zero with an ε₂ under 2, or under 5 if that zero is sharp. The strongest peak of energy loss can lie far higher. Over 8 eV ε₁ often grazes zero, so the plasmon can be many eV wide, and another zero could have counted. Its energy hasn't been tested against measurement."], "structure": {"cell": {"a": 4.22, "b": 13.18, "c": 3.23}, "sites": [["Zr", "4i", 0, 0.1298, 0], ["Cu", "4j", 0, 0.2992, 0.5], ["Sn", "2c", 0.5, 0, 0.5]], "relaxed_in": "r²SCAN", "starting_structure": "a calculated one from the Alexandria database"}, "values": {"unscreened_plasma_energy_of_free_electrons_eV": 3.97, "least_unscreened_plasma_energy_over_polarisations_eV": 3.31, "polarisation_of_plasmon_and_onset": "along c", "lowest_plasmon_eV": 15.39, "interband_onset_eV": null, "reflectance_percent": {"450 nm": 51, "550 nm": 51, "633 nm": 54, "650 nm": 54}, "permittivity_at_633_nm": {"ε1": 1.2, "ε2": 22}, "interband_ε2": {"0.5 eV": 46, "0.75 eV": 31, "1 eV": 32, "1.25 eV": 24, "1.5 eV": 25, "2 eV": 21, "3 eV": 13, "5 eV": 9.0}, "colour_CIELAB": {"L*": 77, "a*": 0, "b*": 1, "C*": 1}, "sunlight_absorbed_by_an_opaque_piece_percent": 44, "daylight_through_a_10_nm_film_percent": 23, "width_of_hyperbolic_range_eV": 0.0, "absorption_of_a_small_sphere_in_water_um2_per_um3": {"400 to 700 nm": 15, "700 to 1350 nm": 5.2}, "mean_interband_ε2_from_800_to_2500_nm": 30}, "ground_state": {"method": "r²SCAN", "program": "dft", "energy_above_hull_meV_per_atom": 65, "magnetic_order": "none"}, "notes_on_the_results": {"notes": ["The free electrons' plasma energy is 3.97 eV (3.3 along a, 3.6 along b and 4.9 along c). The plasmon is given for light polarised along c, where the crystal conducts best. That polarisation's ε₁ first rises through zero at 1.62 eV, but with an ε₂ of 16 that is too damped to count as a plasmon. The lowest zero that is sharp, or has little loss, is the plasmon at 15.39 eV.", "For light polarised along c, the ε₂ of the transitions between bands is already over 1 at 0.3 eV, the lowest energy that is looked at, so no onset is given. A clear window, in which it stays under 1 just above the plasmon, is looked for only where the plasmon lies under 5 eV.", "At 633 nm, by axis, ε is −1.9 + 20i along a, 4.8 + 20i along b and 0.64 + 25i along c. Depending on the polarisation, it reflects 56% along a, 50% along b and 57% along c, a contrast of 6 points by the unrounded values.", "The absorption of a small sphere of it in water has no strong, clear peak between 0.5 and 5 eV, but rises to 55 μm² per μm³ by 5 eV. The sphere's plasmon needs ε₁ near −3.5 and a small ε₂.", "From 0.71 eV to 1.62 eV, ε₁ is negative for one polarisation and positive for another, and that is the widest of several such stretches. But to count as hyperbolic it has to be larger in size than ε₂ in both, and no such range is 0.05 eV wide. Within that stretch it comes nearest at 1.28 eV, where ε is 12 + 26i along a, 12 + 25i along b and −17 + 21i along c."]}, "run_times": {"this_property": ["r²SCAN single point with independent-particle optics (5 atoms, 640 k-points, 160-point k-mesh for the optics, 76 bands, k·p interpolation between the k-points): 46 s on 4 vCPUs (AMD EPYC)."]}}